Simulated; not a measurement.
{"material": "amorphous SiO₂/largely crystalline HfO₂ with an oxide layer of 50% Lu and 50% Sr", "family": "dipole layers between amorphous silica and largely crystalline hafnia", "design": {"dopant": "Sr", "codopant": "Lu", "share": 50}, "added_cations_1e14_per_cm2": {"Lu": 3.63, "Sr": 3.63}, "method": "Learned potentials made this structure. NEP89 quenched the two films, and PET-MAD relaxed them, and then, with every mass set to 25 u, melted the middle of the stack at 5000 K, held it at 3200 K for 4.5 ps, cooled it to 1400 K in 9 ps and then to 100 K, and relaxed it. r²SCAN at 500 eV (PAW, Γ point, dipole correction) then relaxed it for up to 12 steps, towards 0.12 eV/Å. Atoms tagged 0 stayed where the potentials put them, and those tagged 2 moved as one body. The undoped stacks' and crystalline oxides' values were calculated beforehand in the DFT code, with the same PAW files. A threshold shift is the vacuum step of a blank, which is the same stack with a layer of HfO₂, less this stack's.", "check_against_measurements": "This method missed its check: for six elements, differences between mean shifts were 0.32 V off, where 0.25 was allowed and predicting no change gives 0.44. That supports a large change's direction, and not its size. The other quantities are unchecked. No measured shift was compared for Lu. Measured with Sr alone, in other stacks: the most negative of five caps of unknown dose (Kirsch et al., Applied Physics Letters, 2008), whose shifts were 0.25 to 0.6 V in size (Sivasubramani et al., VLSI Symposium 2007).", "limits": "There is no silicon channel, gate metal or fixed charge, and the layer was put at the interface by hand. The potentials have no explicit long-range electrostatics. PET-MAD's energies favour large dipoles more than r²SCAN's do, so it probably exaggerates differences between layers. The slab's free faces can set its gap. The melt's height is fixed by an assumed volume for each oxide, which the added thickness mostly repeats.", "note": "This is one small glass. Its step scatters from glass to glass by 0.6 to 1.2 V, depending on the layer, so only the mean of many is a prediction. A state's shares are as the DFT code divides it among the atoms, and another division would give other shares.", "zero_of_the_shifts": "The blank only adds HfO₂ to HfO₂, which should shift nothing, yet its vacuum step lies 0.26 ± 0.05 V from that of the stack with no layer, for an unknown cause. So the zero of these shifts is unsure by about that much, and those from the blank were mostly more negative than the measured ones.", "threshold_shift_of_all_cells_V": {"mean": -0.801, "standard_error": 0.08, "cells": 128, "mean_from_the_stack_with_no_layer": -0.537}, "r2SCAN": {"vacuum_step_hafnia_less_silica_eV": -0.746, "slab_gap_eV": 3.915, "highest_filled_state_shares": {"O": 0.91, "Si": 0.02, "Hf": 0.0, "Sr": 0.04, "Lu": 0.03}, "lowest_empty_state_shares": {"O": 0.4, "Si": 0.0, "Hf": 0.6, "Sr": 0.01, "Lu": 0.0}, "threshold_shift_V": -0.425, "largest_force_left_eV_per_angstrom": 0.099, "dopants": {"Lu": {"effective_coordination_number": 5.14, "oxygen_bond_angstrom": 2.205, "share_of_its_oxygens_on_Si": 0.33, "share_of_its_oxygens_on_Hf": 0.61}, "Sr": {"effective_coordination_number": 5.39, "oxygen_bond_angstrom": 2.518, "share_of_its_oxygens_on_Si": 0.43, "share_of_its_oxygens_on_Hf": 0.57}}, "Si_O_Si_bridges": 45, "oxygens_on_one_Si": 7, "O_O_bonds": 0}, "structure_from_the_learned_potentials": {"cell_angstrom": [10.5, 10.5, 29.0], "elements": "O O O O O Si Si O O O O O O O Si O O Si O O O Si Si Si Si O O Si O O O Si O Si O O O O O O O Si O O O Si O Si O O Si Si O O Si O Si O O Si Si O O O Si O Si O O Si O Si Hf Hf Hf Hf Hf O O O O Hf O O Hf O Hf Hf Hf O O O O Hf O Hf O O O O O O O O O O O O O O O Hf Hf O Hf O Hf O O O Hf O Hf O O O O Hf O Hf O Hf Hf Hf O O O O O O O O O Hf Sr Lu O Sr Lu O O O O O O O O Lu Sr Sr O Lu", "tags": "111011110011111000011110100010110000011011011000010000010010110001100001212121212122212122111222111222212211211212212212111122111111212212212211111111111111111111", "positions_angstrom": [[2.27, 7.774, 10.446], [0.845, 6.003, 11.742], [2.032, 4.42, 10.065], [6.349, 4.383, 5.746], [6.935, 9.05, 9.134], [1.8, 7.321, 11.926], [9.582, 3.507, 13.201], [3.167, 7.006, 12.702], [3.03, 7.819, 6.098], [0.044, 4.913, 8.477], [10.234, 0.453, 9.804], [5.202, 4.354, 13.482], [7.876, 10.389, 11.233], [5.112, 6.112, 11.662], [4.004, 0.322, 11.002], [4.617, 9.996, 6.267], [5.6, 1.878, 5.752], [1.66, 4.864, 8.533], [2.139, 3.711, 7.501], [0.896, 8.291, 12.778], [7.047, 7.832, 11.465], [4.273, 5.617, 13.053], [2.465, 8.941, 9.379], [7.954, 4.515, 6.01], [6.46, 6.366, 10.893], [3.749, 8.804, 8.447], [10.024, 2.492, 7.432], [2.183, 3.877, 5.88], [6.524, 3.059, 10.009], [4.959, 3.397, 7.826], [3.555, 0.224, 12.561], [7.816, 3.642, 10.819], [3.728, 3.622, 5.45], [8.817, 10.15, 6.146], [9.662, 0.844, 5.415], [1.021, 2.878, 5.284], [1.15, 9.013, 8.445], [2.901, 4.54, 12.575], [6.292, 6.52, 9.296], [2.187, 6.271, 7.938], [8.279, 3.089, 12.261], [1.561, 4.537, 11.647], [5.723, 0.973, 8.225], [9.635, 8.731, 10.281], [2.723, 10.325, 10.161], [6.803, 7.678, 8.297], [1.872, 5.429, 5.471], [10.202, 9.527, 8.929], [5.679, 7.827, 7.128], [5.284, 9.758, 11.069], [5.149, 3.364, 6.198], [10.038, 2.383, 5.804], [9.385, 9.998, 7.648], [8.171, 4.303, 7.626], [5.798, 0.552, 6.643], [4.416, 1.757, 10.3], [9.48, 3.697, 8.374], [8.848, 3.365, 5.264], [9.572, 2.462, 14.425], [4.233, 8.568, 6.933], [6.809, 9.308, 10.718], [9.07, 3.296, 9.86], [7.244, 10.468, 6.263], [8.555, 5.945, 5.494], [9.135, 7.288, 6.213], [0.457, 3.49, 12.229], [5.39, 2.343, 9.071], [8.223, 7.359, 7.572], [0.26, 7.228, 6.391], [1.817, 6.752, 6.426], [8.934, 8.699, 5.412], [9.536, 10.283, 11.123], [0.882, 1.398, 23.3], [4.285, 4.89, 19.309], [3.476, 3.149, 22.215], [1.052, 8.49, 19.738], [8.724, 6.649, 22.191], [0.917, 0.077, 19.714], [2.36, 4.897, 21.919], [10.012, 8.362, 18.515], [7.605, 4.9, 21.907], [2.729, 3.641, 16.894], [4.847, 3.153, 23.688], [7.289, 10.143, 23.725], [6.141, 1.397, 23.311], [8.648, 10.308, 20.06], [3.477, 6.65, 22.212], [9.923, 8.586, 16.484], [8.722, 10.148, 22.19], [2.033, 3.146, 23.736], [4.23, 2.994, 15.902], [9.962, 5.164, 18.326], [8.017, 9.325, 17.257], [6.141, 4.898, 23.308], [10.091, 3.148, 23.666], [0.886, 4.896, 23.302], [9.788, 1.535, 17.579], [0.762, 7.108, 16.185], [0.09, 10.158, 15.514], [4.886, 1.405, 21.729], [4.887, 8.399, 21.728], [7.29, 6.649, 23.722], [2.032, 6.649, 23.728], [2.484, 8.374, 18.361], [7.606, 8.398, 21.904], [10.133, 1.402, 21.71], [3.799, 2.952, 20.066], [0.941, 3.818, 16.043], [10.134, 8.402, 21.712], [0.871, 2.747, 19.928], [6.216, 9.412, 19.398], [6.143, 8.396, 23.306], [2.41, 1.459, 19.54], [7.289, 3.15, 23.724], [0.885, 8.4, 23.299], [8.022, 4.612, 16.796], [3.474, 10.152, 22.211], [4.845, 10.152, 23.683], [6.197, 9.048, 14.638], [2.031, 10.149, 23.732], [0.268, 1.787, 15.827], [4.889, 8.273, 17.251], [4.436, 8.562, 19.242], [7.137, 6.906, 18.0], [10.092, 6.65, 23.666], [4.846, 6.65, 23.688], [8.566, 3.064, 19.982], [7.975, 8.464, 19.249], [10.197, 0.065, 12.502], [0.659, 4.832, 19.8], [1.834, 1.537, 14.661], [7.902, 5.094, 18.702], [8.723, 3.149, 22.192], [9.793, 1.452, 19.508], [2.358, 1.401, 21.916], [10.134, 4.897, 21.714], [1.222, 6.638, 20.304], [2.361, 8.402, 21.918], [4.884, 4.903, 21.729], [4.069, 6.731, 20.032], [10.09, 10.154, 23.665], [7.605, 1.398, 21.913], [6.095, 4.16, 18.915], [6.731, 8.206, 16.296], [6.232, 1.613, 19.716], [9.862, 5.31, 16.028], [7.633, 5.262, 11.102], [5.862, 4.663, 15.747], [3.012, 7.444, 16.387], [9.445, 4.993, 13.851], [8.6, 7.416, 15.471], [3.585, 10.268, 20.039], [2.319, 1.819, 17.635], [2.934, 8.978, 14.903], [4.594, 6.574, 14.498], [2.317, 4.547, 18.753], [3.992, 5.382, 17.265], [1.443, 10.169, 13.774], [3.839, 2.434, 13.661], [9.21, 7.192, 12.863], [8.451, 6.652, 20.12], [4.468, 8.655, 13.599]]}, "structure_after_r2SCAN": {"cell_angstrom": [10.5, 10.5, 29.0], "elements": "O O O O O Si Si O O O O O O O Si O O Si O O O Si Si Si Si O O Si O O O Si O Si O O O O O O O Si O O O Si O Si O O Si Si O O Si O Si O O Si Si O O O Si O Si O O Si O Si Hf Hf Hf Hf Hf O O O O Hf O O Hf O Hf Hf Hf O O O O Hf O Hf O O O O O O O O O O O O O O O Hf Hf O Hf O Hf O O O Hf O Hf O O O O Hf O Hf O Hf Hf Hf O O O O O O O O O Hf Sr Lu O Sr Lu O O O O O O O O Lu Sr Sr O Lu", "tags": "111011110011111000011110100010110000011011011000010000010010110001100001212121212122212122111222111222212211211212212212111122111111212212212211111111111111111111", "positions_angstrom": [[2.291, 7.838, 10.464], [0.862, 6.027, 11.692], [2.066, 4.43, 10.048], [6.349, 4.383, 5.746], [6.937, 9.06, 9.106], [1.789, 7.351, 11.925], [9.622, 3.572, 13.16], [3.144, 7.004, 12.689], [3.03, 7.819, 6.098], [0.044, 4.913, 8.477], [10.228, 0.466, 9.781], [5.303, 4.418, 13.324], [7.863, 10.407, 11.203], [5.039, 6.152, 11.518], [3.998, 0.373, 10.934], [4.617, 9.996, 6.267], [5.6, 1.878, 5.752], [1.66, 4.864, 8.533], [2.139, 3.711, 7.501], [0.892, 8.337, 12.766], [7.006, 7.842, 11.417], [4.295, 5.647, 12.961], [2.467, 8.973, 9.372], [7.954, 4.515, 6.01], [6.442, 6.364, 10.848], [3.749, 8.804, 8.447], [10.024, 2.492, 7.432], [2.183, 3.877, 5.88], [6.544, 3.055, 10.0], [4.959, 3.397, 7.826], [3.567, 0.285, 12.479], [7.824, 3.651, 10.823], [3.728, 3.622, 5.45], [8.817, 10.15, 6.146], [9.662, 0.844, 5.415], [1.021, 2.878, 5.284], [1.15, 9.013, 8.445], [2.935, 4.546, 12.554], [6.311, 6.492, 9.251], [2.187, 6.271, 7.938], [8.305, 3.101, 12.256], [1.592, 4.56, 11.628], [5.723, 0.973, 8.225], [9.624, 8.746, 10.28], [2.717, 10.391, 10.087], [6.803, 7.678, 8.297], [1.872, 5.429, 5.471], [10.202, 9.527, 8.929], [5.679, 7.827, 7.128], [5.272, 9.792, 11.004], [5.149, 3.364, 6.198], [10.038, 2.383, 5.804], [9.385, 9.998, 7.648], [8.171, 4.303, 7.626], [5.798, 0.552, 6.643], [4.412, 1.808, 10.265], [9.48, 3.697, 8.374], [8.848, 3.365, 5.264], [9.695, 2.558, 14.396], [4.233, 8.568, 6.933], [6.799, 9.325, 10.686], [9.073, 3.302, 9.858], [7.244, 10.468, 6.263], [8.555, 5.945, 5.494], [9.135, 7.288, 6.213], [0.466, 3.525, 12.163], [5.406, 2.358, 9.059], [8.223, 7.359, 7.572], [0.26, 7.228, 6.391], [1.817, 6.752, 6.426], [8.934, 8.699, 5.412], [9.524, 10.318, 11.103], [0.99, 1.817, 23.074], [4.42, 5.278, 19.096], [3.584, 3.567, 21.989], [1.166, 8.896, 19.557], [8.833, 7.067, 21.966], [1.031, 0.481, 19.535], [2.468, 5.316, 21.694], [10.129, 8.741, 18.341], [7.713, 5.318, 21.681], [2.843, 4.02, 16.704], [4.955, 3.571, 23.463], [7.397, 10.562, 23.499], [6.249, 1.816, 23.085], [8.747, 10.715, 19.834], [3.585, 7.069, 21.986], [10.055, 8.805, 16.318], [8.831, 10.567, 21.965], [2.142, 3.565, 23.51], [4.36, 3.222, 15.856], [10.091, 5.532, 18.135], [8.135, 9.606, 17.008], [6.25, 5.317, 23.083], [10.2, 3.567, 23.441], [0.994, 5.315, 23.076], [9.866, 1.878, 17.398], [0.898, 7.333, 16.084], [0.308, 10.379, 15.464], [4.994, 1.823, 21.504], [4.995, 8.817, 21.502], [7.398, 7.067, 23.497], [2.14, 7.068, 23.503], [2.597, 8.771, 18.179], [7.714, 8.816, 21.678], [10.242, 1.82, 21.484], [3.885, 3.354, 19.83], [1.109, 4.105, 15.767], [10.242, 8.821, 21.486], [0.99, 3.158, 19.724], [6.338, 9.807, 19.152], [6.251, 8.815, 23.081], [2.508, 1.855, 19.325], [7.398, 3.568, 23.499], [0.994, 8.818, 23.074], [8.138, 4.891, 16.668], [3.583, 10.57, 21.986], [4.954, 10.57, 23.458], [6.331, 9.072, 14.365], [2.139, 10.568, 23.507], [0.524, 2.007, 15.737], [5.009, 8.603, 17.055], [4.555, 8.962, 19.025], [7.236, 7.23, 17.83], [10.201, 7.068, 23.44], [4.954, 7.069, 23.462], [8.678, 3.491, 19.764], [8.094, 8.847, 19.034], [10.189, 0.105, 12.475], [0.796, 5.24, 19.602], [1.983, 1.688, 14.449], [8.029, 5.42, 18.551], [8.831, 3.568, 21.966], [9.9, 1.858, 19.308], [2.466, 1.82, 21.691], [10.242, 5.316, 21.488], [1.369, 7.043, 20.112], [2.469, 8.821, 21.693], [4.992, 5.322, 21.503], [4.211, 7.127, 19.799], [10.198, 10.573, 23.44], [7.713, 1.817, 21.688], [6.21, 4.51, 18.746], [6.859, 8.433, 16.118], [6.34, 1.955, 19.486], [9.984, 5.56, 15.875], [7.614, 5.271, 11.096], [6.024, 4.858, 15.569], [3.121, 7.704, 16.278], [9.45, 5.08, 13.746], [8.741, 7.596, 15.317], [3.715, 10.692, 19.805], [2.277, 2.194, 17.407], [3.086, 9.122, 14.716], [4.72, 6.642, 14.33], [2.437, 4.962, 18.521], [4.16, 5.725, 17.048], [1.542, 10.291, 13.651], [4.071, 2.441, 13.644], [9.186, 7.273, 12.776], [8.579, 7.048, 19.911], [4.569, 8.669, 13.384]]}, "run_times": ["melt and quench of 2 cells with the learned potential PET-MAD, 64 runs (162 atoms): 1,963 to 6,374 s each on 4 vCPUs (AMD EPYC, Intel Xeon).", "r²SCAN relaxation, 128 runs (162 atoms): 132 to 959 s each on 16 vCPUs (AMD EPYC, Intel Xeon).", "HSE06 single point, 4 runs (162 atoms): 443 to 1,154 s each on 16 vCPUs (AMD EPYC, Intel Xeon)."]}